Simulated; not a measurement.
{"material": "amorphous Zr₅₉Hf₂₃La₁₂Ti₆ oxide", "family": "amorphous high-κ oxides", "design": {"base": "Zr", "second": "La", "second_percent": 12, "third": "Hf", "third_percent": 23, "fourth": "Ti", "fourth_percent": 6, "nitrogen": 0}, "nominal_atomic_percent": {"Hf": 7.82, "La": 4.08, "O": 65.99, "Ti": 2.04, "Zr": 20.07}, "method": "One cell of this glass, which learned potentials quenched from the melt and DFT then relaxed. One cell's values scatter about the glass's. Springs kept the hot anions from pairing. So fast a quench leaves more disorder than a real glass has, and the composition may really crystallise or unmix. VASP then calculated the cells in r²SCAN+rVV10 at one k-point, without spin. A cell counts as relaxed if no force is over 0.15 eV/Å. A learned potential proposes how the ions follow a strain or a field, and directions in which it slides are pinned. That can leave one cell's modulus a fifth too high. The moduli are Voigt's averages, an upper bound. Neighbours are counted within 1.32 times the cation's usual distance to its three nearest anions, and their means are over the cations. The mean bond length averages each kind of bond's median. The formation energy is from the elements' crystals and molecules, whose runs had their own cutoff and k-meshes, with no correction. The electrons' responses are plain r²SCAN's. The spectrum is of independent electrons on a finer mesh, with the empty bands raised by HSE06's shift. Tauc's line is fitted where α is 30,000 to 200,000 per cm, and no gap is given where it ends well below the cells' lowest transitions. The index is at 633 nm, from ε∞ in a finite field, with that spectrum's dispersion.", "check_against_measurements": {"summary": "Against measurements on dense films and bulk glasses of oxides and oxynitrides, this method's mean error, and its root-mean-square error in a change, were: density 1% low and 5% (45 cases); Young's modulus 18% low and 21% (29 cases); index 1% high and 3% (34 cases); dielectric constant κ 3% low and 37% (76 cases); Tauc gap 13% low and 23% (31 cases, and 1 with no value). Over amorphous materials of all sorts, they were 1% high and 2% for 50 bond lengths, and 1% high and 13% for 53 coordination numbers. No formation energy or thermal conductivity was compared.", "properties": {"density": {"bar": "met", "least_change_taken_as_resolved": "12%"}, "Young's modulus": {"bar": "missed, with an error in a change of 21% (23% among films), against a bar of 11% and 64% for predicting no change", "least_change_taken_as_resolved": "26%"}, "refractive index": {"bar": "missed, with an error in a change of 4.1% among films, against a bar of 3.5% and 19% for predicting no change", "least_change_taken_as_resolved": "7%"}, "dielectric constant κ": {"bar": "missed, with an error in a change of 37% (45% among films), against a bar of 15% and 90% for predicting no change", "least_change_taken_as_resolved": "57%"}, "Tauc gap": {"bar": "missed, with an error in a change of 23%, against a bar of 9% and 39% for predicting no change", "least_change_taken_as_resolved": "26%"}, "mean bond length": {"bar": "missed, with an error in a change of 2.7% among films, against a bar of 2% and 22% for predicting no change", "least_change_taken_as_resolved": "4%"}, "mean coordination number": {"bar": "missed, with an error in a change of 13% (15% among films), against a bar of 10% and 69% for predicting no change", "least_change_taken_as_resolved": "17%"}}}, "known_limit": "In the comparison with measurements, five of nine films with much La or Zr had a calculated κ of 1.6 to 1.8 times the measured one, though two of LaLuO₃ had a third too little. So a rise in κ that comes from adding either may not be real.", "atoms_in_the_cell": {"Hf": 8, "La": 4, "O": 66, "Ti": 2, "Zr": 20}, "density_g_per_cm3": 6.787, "youngs_modulus_gpa": 145.904, "mean_coordination": 6.853, "mean_bond_length_angstrom": 2.179, "formation_energy_ev_per_atom": -3.705, "static_dielectric_constant": 26.518, "refractive_index": 2.208, "tauc_gap_ev": 4.733, "bulk_modulus_gpa": 136.866, "shear_modulus_gpa": 55.169, "electronic_dielectric_constant": 4.714, "hse06_gap_between_levels_at_gamma_ev": 4.779, "failures": [], "structure_from_the_learned_potential": {"cubic_cell_side_angstrom": 10.698, "positions_angstrom": {"Hf": [[4.638, 6.57, 10.628], [4.836, 0.394, 9.969], [10.222, 7.122, 2.707], [1.141, 5.917, 10.252], [8.445, 1.405, 6.172], [8.098, 4.865, 5.12], [10.05, 4.501, 7.669], [7.693, 8.724, 5.298]], "La": [[1.956, 1.856, 8.952], [1.068, 3.298, 2.404], [5.664, 3.943, 8.105], [1.499, 9.396, 0.8]], "O": [[6.426, 9.248, 3.58], [3.138, 10.673, 6.093], [4.946, 5.484, 1.814], [3.609, 1.851, 0.495], [6.518, 7.91, 6.773], [9.689, 2.315, 2.847], [9.998, 4.666, 0.68], [4.254, 5.042, 4.45], [4.202, 1.735, 8.376], [9.2, 5.329, 3.26], [0.646, 7.174, 1.051], [0.92, 5.411, 6.519], [1.729, 2.732, 6.772], [6.023, 7.719, 1.209], [2.922, 10.295, 9.613], [2.853, 6.694, 9.485], [6.386, 4.931, 6.101], [0.813, 0.281, 7.55], [6.64, 10.67, 5.765], [6.452, 2.367, 2.189], [8.643, 10.557, 4.599], [3.386, 7.604, 1.442], [0.696, 2.214, 0.249], [1.347, 0.717, 2.187], [6.353, 6.504, 9.361], [3.814, 8.083, 6.623], [9.036, 3.464, 6.192], [4.925, 1.111, 4.052], [4.694, 8.428, 9.623], [2.218, 5.043, 1.184], [10.351, 1.497, 5.278], [3.143, 9.792, 3.28], [1.179, 7.405, 4.094], [10.243, 9.227, 2.173], [1.016, 8.511, 9.368], [6.041, 2.141, 10.118], [4.533, 2.855, 6.007], [2.218, 1.972, 4.279], [6.963, 10.307, 10.179], [3.912, 3.142, 2.651], [4.045, 7.528, 4.085], [0.923, 10.149, 4.685], [6.869, 6.864, 4.425], [7.323, 4.945, 0.862], [8.28, 4.522, 8.834], [9.888, 10.3, 10.232], [9.313, 8.596, 6.721], [6.889, 4.483, 3.419], [1.31, 8.38, 6.829], [8.245, 0.138, 2.061], [0.856, 4.146, 9.161], [9.113, 5.98, 6.418], [8.35, 8.17, 9.568], [7.264, 2.312, 4.699], [8.554, 2.389, 0.264], [4.536, 4.585, 10.073], [6.984, 2.044, 7.562], [5.439, 10.28, 8.127], [8.562, 7.315, 1.424], [9.293, 7.845, 4.34], [3.875, 5.371, 6.971], [8.617, 0.092, 7.816], [9.732, 2.407, 8.562], [10.182, 6.231, 9.057], [1.799, 4.824, 3.962], [4.757, 10.52, 1.391]], "Ti": [[1.362, 1.097, 5.725], [10.118, 3.164, 10.249]], "Zr": [[7.885, 1.359, 9.289], [2.854, 8.517, 8.441], [6.956, 6.326, 2.402], [2.563, 8.907, 5.069], [10.654, 7.222, 5.874], [5.05, 6.588, 5.778], [8.245, 3.45, 2.017], [3.354, 1.062, 2.633], [2.579, 4.292, 5.829], [5.353, 3.253, 4.181], [8.362, 6.086, 10.049], [8.562, 9.4, 0.674], [6.524, 8.572, 8.703], [4.992, 3.313, 0.846], [4.923, 0.846, 6.559], [3.145, 5.91, 2.84], [10.306, 9.567, 8.219], [6.885, 0.572, 3.525], [4.768, 8.816, 2.445], [10.24, 0.309, 3.329]]}}, "structure_relaxed_by_dft": {"cubic_cell_side_angstrom": 10.666, "positions_angstrom": {"Hf": [[4.641, 6.569, 10.587], [4.832, 0.399, 9.968], [10.195, 7.09, 2.7], [1.173, 6.018, 10.135], [8.414, 1.361, 6.151], [8.081, 4.803, 5.095], [10.047, 4.453, 7.622], [7.65, 8.679, 5.266]], "La": [[1.951, 1.849, 8.973], [1.072, 3.316, 2.362], [5.61, 3.916, 8.07], [1.506, 9.376, 0.829]], "O": [[6.413, 9.224, 3.57], [3.115, 10.641, 6.09], [4.932, 5.507, 1.808], [3.614, 1.847, 0.505], [6.478, 7.872, 6.744], [9.666, 2.318, 2.865], [9.922, 4.643, 0.72], [4.206, 5.03, 4.405], [4.184, 1.735, 8.37], [9.157, 5.304, 3.245], [0.679, 7.136, 1.074], [0.904, 5.374, 6.465], [1.627, 2.738, 6.81], [6.028, 7.722, 1.197], [2.896, 10.268, 9.637], [2.93, 6.666, 9.373], [6.326, 4.834, 6.005], [0.831, 0.233, 7.576], [6.626, 10.61, 5.77], [6.433, 2.355, 2.191], [8.601, 10.514, 4.571], [3.377, 7.622, 1.395], [0.68, 2.202, 0.263], [1.359, 0.76, 2.234], [6.342, 6.506, 9.317], [3.798, 8.056, 6.583], [9.03, 3.413, 6.169], [4.9, 1.124, 4.08], [4.703, 8.442, 9.623], [2.233, 5.063, 1.114], [10.313, 1.462, 5.275], [3.131, 9.777, 3.251], [1.183, 7.402, 4.079], [10.211, 9.19, 2.194], [1.052, 8.347, 9.373], [6.036, 2.147, 10.095], [4.475, 2.841, 6.015], [2.21, 2.066, 4.351], [6.956, 10.288, 10.123], [3.897, 3.155, 2.65], [4.036, 7.518, 4.052], [0.929, 10.129, 4.683], [6.838, 6.832, 4.408], [7.261, 4.918, 0.834], [8.244, 4.481, 8.788], [9.938, 10.214, 10.236], [9.258, 8.549, 6.716], [6.863, 4.459, 3.387], [1.293, 8.342, 6.826], [8.217, 0.147, 2.027], [0.861, 4.171, 9.167], [9.069, 5.928, 6.394], [8.358, 8.156, 9.525], [7.246, 2.303, 4.691], [8.539, 2.381, 0.264], [4.547, 4.582, 10.048], [6.949, 2.016, 7.528], [5.36, 10.231, 8.106], [8.547, 7.284, 1.417], [9.259, 7.808, 4.329], [3.825, 5.331, 6.907], [8.617, 0.086, 7.813], [9.724, 2.406, 8.545], [10.134, 6.215, 8.984], [1.75, 4.858, 3.909], [4.804, 10.53, 1.426]], "Ti": [[1.356, 1.107, 5.756], [10.098, 3.181, 10.225]], "Zr": [[7.863, 1.387, 9.261], [2.879, 8.527, 8.405], [6.933, 6.302, 2.394], [2.545, 8.876, 5.039], [10.609, 7.187, 5.865], [5.011, 6.551, 5.736], [8.245, 3.454, 2.001], [3.363, 1.092, 2.632], [2.542, 4.221, 5.757], [5.338, 3.266, 4.211], [8.325, 6.05, 9.989], [8.547, 9.356, 0.682], [6.522, 8.562, 8.659], [5.008, 3.334, 0.862], [4.907, 0.835, 6.545], [3.101, 5.928, 2.795], [10.274, 9.48, 8.226], [6.858, 0.586, 3.486], [4.766, 8.795, 2.437], [10.215, 0.317, 3.344]]}}, "run_times": ["melt and quench on the learned potential PET-MAD-S 1.6 (with VASP's single points, to correct its pressure), 6 runs (97 to 100 atoms): 7,503 to 8,374 s each on 4 vCPUs (AMD EPYC).", "r²SCAN+rVV10 relaxation in VASP, 6 runs (97 to 100 atoms): 539 to 2,228 s each on 16 vCPUs (AMD EPYC).", "r²SCAN response to a field in VASP, 4 runs (100 atoms): 1,664 to 3,514 s each on 16 vCPUs (AMD EPYC, Intel Xeon).", "r²SCAN+rVV10 force constants in VASP, 4 runs (100 atoms): 851 to 1,089 s each on 16 vCPUs (AMD EPYC).", "r²SCAN+rVV10 elastic constants in VASP, with no result: 1,502 s on 16 vCPUs (AMD EPYC).", "HSE06 levels in VASP, 4 runs (100 atoms): 277 to 486 s each on 16 vCPUs (AMD EPYC, Intel Xeon).", "r²SCAN optical spectrum in VASP, 4 runs (100 atoms): 854 to 1,367 s each on 16 vCPUs (AMD EPYC).", "r²SCAN+rVV10 elastic constants in VASP, 5 runs (97 to 100 atoms): 1,263 to 2,265 s each on 16 vCPUs (AMD EPYC)."]}